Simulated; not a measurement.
{"formula": "TmOI", "space_group": "P4/nmm", "property": "point defect", "of": {"defect": "interstitial Tm"}, "method": {"name": "DD-RSH-CAM supercell at one k-point, with the atoms held where r²SCAN+rVV10 left them after a search in PBEsol, and corrected for its size, with the 4f electrons of Tm held in the core, as many as Tm³⁺ has", "program": "VASP 6.6.1, with our DFT code for the band gap and the permittivities, and pydefect 0.10.1 for the correction", "known_error": "This sort of defect wasn't checked systematically, but donors' levels deeper than 0.1 eV were 0.4 eV from measured ones on average, and anion vacancies' 0.2 eV; any level at which the 4f shell of Tm gains or loses an electron is missing, and so is any charge that needs one."}, "notes": ["Charges from +3 to −1 were calculated, in a supercell of 48 atoms whose images lie 10.9 Å apart. There, at one mean-value k-point, away from Γ, VASP relaxed 18 defect structures with PBEsol, and then, with r²SCAN+rVV10, the best at each charge that the defect held. A relaxation stops, often at its first step in the second functional, once it is predicted to gain under 4 meV more in the first or 8 meV in the second, and that gain is counted. One that runs out of steps may have up to 50 meV left. The size correction (after Kumagai and Oba) uses a static permittivity of 5.8 to 15.6 by axis.", "Each charge's spin was chosen at a k-point that splits degenerate levels, and in PBEsol unless another came close there, so a higher one may be the true one. Only its likeliest places were calculated, so a lower one may have been missed. Only the nearest neighbours are listed, so longer bonds may be left out.", "In our tests on nine oxides of Zn, Cd or main-group metals, DD-RSH-CAM's gap was always wider than the measured one, by 0.7 eV on average. So this gap may be too wide, and levels may lie nearer one edge or both than is given.", "The remaining notes are on the crystal's structure and ground state.", "Tm is calculated as trivalent, with its 4f electrons held in the core, so their moment and levels are left out. Its PAW file is pslibrary's, regenerated with an added f projector that was set by agreement with VASP.", "Tm's empty 4f level may really lie below the conduction band, and narrow the gap.", "The gap in r²SCAN+rVV10 is usually too narrow, unless a real 4f level lies inside it.", "With spin–orbit coupling a gap in r²SCAN+rVV10 is usually too narrow, so it needn't be nearer the real one than the gap without.", "The ground state's values with spin–orbit coupling are our DFT code's without it, plus the changes that VASP finds in r²SCAN, since our DFT code can't add it with our PAW files that hold 4f electrons in the core."], "caution": "The crystal's structure or ground state is in some doubt; see the notes after the results.", "structure": {"origin_choice": 2, "cell": {"a": 3.85, "c": 9.156}, "sites": [["Tm", "2c", 0.25, 0.25, 0.1155], ["O", "2a", 0.75, 0.25, 0], ["I", "2c", 0.25, 0.25, 0.6786]], "relaxed_in": "r²SCAN+rVV10", "starting_structure": "a measured one from the Crystallography Open Database"}, "values": {"host_band_gap_eV": 4.98, "stable_charges": [3, 2, 1, 0, -1], "transition_levels": [{"charges": "+3/+2", "above_valence_band_eV": 1.97, "below_conduction_band_eV": 3.01}, {"charges": "+2/+1", "above_valence_band_eV": 3.39, "below_conduction_band_eV": 1.59}, {"charges": "+1/0", "above_valence_band_eV": 3.86, "below_conduction_band_eV": 1.12}, {"charges": "0/-1", "above_valence_band_eV": 4.26, "below_conduction_band_eV": 0.72}]}, "ground_state": {"method": "r²SCAN+rVV10", "program": "our DFT code", "energy_above_hull_meV_per_atom": 0, "magnetic_order_without_4f_moments": "none"}, "notes_on_the_results": {"notes": ["VASP then ran DD-RSH-CAM on five of the defect's structures and on the perfect cell, with the atoms held. Those are the states that were stable in r²SCAN or might become so, and the hybrid hasn't tested any other charge. The valence-band top is the perfect cell's highest level, moved by r²SCAN's step from its k-point to the true top, and the gap of 5.0 eV is DD-RSH-CAM's by our DFT code. These values leave out spin–orbit coupling, which narrows the ground state's gap by 0.22 eV. The 4f electrons of Tm are held in the core, so any band edge, level or trapping that they would bring is left out. DD-RSH-CAM's share of exact exchange falls from 100% at short range to 22% at long range, which is the inverse of the crystal's electronic permittivity, and is half way between at 0.4 Å.", "As the Fermi level rises through the gap, the defect's charge goes from +3 to +2, then +1, then 0, then −1. (+3/+2) lies 1.97 eV above the valence-band top and 3.01 eV below the conduction-band bottom. (+2/+1) lies 3.39 eV above the valence-band top and 1.59 eV below the conduction-band bottom. (+1/0) lies 3.86 eV above the valence-band top and 1.12 eV below the conduction-band bottom. (0/−1) lies 4.26 eV above the valence-band top and 0.72 eV below the conduction-band bottom.", "Counting from the valence-band top, the study from r²SCAN+rVV10's energies, in HSE06's gap of 4.3 eV, has (+3/+2) at 1.62 eV; (+2/+1) at 2.94 eV; (+1/0) at 3.33 eV; (0/−1) at 3.75 eV. That puts (+3/+2) 2.66 eV, (+2/+1) 1.33 eV, (+1/0) 0.94 eV and (0/−1) 0.53 eV below HSE06's conduction-band bottom.", "At a charge of +3, it has 5 I at 2.69 to 2.90 Å and 1 Tm at 3.27 Å. At a charge of +2, with one unpaired electron and 92% of the atoms' spin on two Tm, it has 5 I at 2.73 to 3.23 Å, and 2 I atoms have moved 0.6 to 0.8 Å away from it. At a charge of +1, with two unpaired electrons and 56% of the atoms' spin on one Tm, it has 5 I at 2.74 to 3.14 Å and 1 Tm at 3.28 Å, and one I atom has moved 1.1 Å away from it. At a charge of 0, with three unpaired electrons and 48% of the atoms' spin on one Tm, it has 4 I at 2.79 to 2.92 Å. At a charge of −1, with four unpaired electrons and 42% of the atoms' spin on one Tm, it has 4 I at 2.88 Å.", "The remaining notes are on the crystal's structure and ground state.", "Learned potentials relaxed some other structures of this formula and put them higher, and DFT didn't calculate them, so one may still be lower.", "The ground state's band edges weren't searched for again with spin–orbit coupling, so its gap with that may be too wide."]}, "run_times": {"this_property": ["Our DFT code, r²SCAN DFPT permittivity and Born charges with their ground state (6 atoms, 72 k-points, 480-point k-mesh for the field's response in a reduced basis, 1,536-point k-mesh for the sum of the electric susceptibility): 4.3 min on 4 vCPUs (AMD EPYC).", "Our DFT code, RPA@r²SCAN dielectric matrix at one q-point with its ground state (6 atoms, 4 k-points, 1,218 empty bands, 150 eV screening cutoff): 18 s on 16 vCPUs (Intel Xeon).", "Our DFT code, DD-RSH-CAM single point (6 atoms, 36 k-points): 13 s on 16 vCPUs (Intel Xeon).", "Our DFT code, DD-RSH-CAM's screened stand-in single point with band energies (6 atoms, 36 k-points, bands at 1 k-point): 17 s on 16 vCPUs (Intel Xeon).", "Our DFT code, r²SCAN single point, 2 runs (6 atoms): 8 s (294 k-points) and 10 s (72 k-points) on 4 vCPUs (Intel Xeon).", "Our DFT code, r²SCAN single point with band energies, 3 runs (6 atoms): from 6 s (72 k-points, bands at 13 k-points) to 8 s (72 k-points, bands at 65 k-points) on 4 vCPUs (Intel Xeon), summing to 20 s.", "Our DFT code, HSE06 single point with band energies (6 atoms, 36 k-points, bands at 1 k-point): 10 s on 16 vCPUs (AMD EPYC).", "Our DFT code, r²SCAN DFPT Γ-point phonons, permittivity and Born charges with their ground state (6 atoms, 72 k-points, 480-point k-mesh for the field's response in a reduced basis, 1,536-point k-mesh for the sum of the electric susceptibility): 11 min on 4 vCPUs (Intel Xeon).", "pydefect, finite-size charge corrections, 23 runs: 2 to 3 s each on 4 vCPUs, summing to 51 s.", "Its runs, timed or not, include those on the perfect crystal, and the semilocal search for the defect's structures."]}}